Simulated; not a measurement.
{"formula": "KSn(CO3)(PO4)", "space_group": "P2_1", "property": "relaxed structure and formation energy", "method": {"name": "r²SCAN", "program": "dft", "known_error": "On oxides and halides in our tests, it missed measured formation enthalpies by 0.07 eV per atom and volumes by 1% on average. Its competing phases and elements may have used any of our builds. Put on one zero, their energies agreed within 0.13 meV per atom in nine of ten, but about one magnetic run in fifty ended in another state."}, "notes": ["A learned potential took the relaxation's first steps, and DFT finished it. No distortion of lower symmetry was looked for, except any that an order of spins or orbitals brings, so the crystal may be unstable against one.", "The values with spin–orbit coupling rest on a further run, with no atom moved. All the others leave it out.", "The hull is built from a list of measured and predicted phases of these elements, in the same method. Most of those were relaxed by a learned potential and then loosely by DFT, which in a few left the potential's cell as it was.", "A label such as O1 counts that element's sites, in the structure's order.", "The gap in r²SCAN is typically 20 to 30% too narrow, by our tests."], "structure": {"cell": {"a": 5.067, "b": 6.489, "c": 9.588, "beta": 98.51}, "sites": [["K", "2a", 0.0811, 0, 0.1416], ["Sn", "2a", 0.2704, 0.9092, 0.6555], ["C", "2a", 0.4623, 0.9008, 0.9128], ["P", "2a", 0.303, 0.4069, 0.5675], ["O", "2a", 0.1193, 0.4046, 0.4257], ["O", "2a", 0.2016, 0.9014, 0.866], ["O", "2a", 0.2544, 0.5941, 0.6571], ["O", "2a", 0.2578, 0.2216, 0.6594], ["O", "2a", 0.3936, 0.3968, 0.192], ["O", "2a", 0.4071, 0.9092, 0.4656], ["O", "2a", 0.4425, 0.4038, 0.9617]], "relaxed_in": "r²SCAN", "before_relaxation": {"source": "a calculated one from the Alexandria database", "space_group": "P2_1", "cell": {"a": 5.149, "b": 6.576, "c": 9.803, "beta": 97.92}, "sites": [["K", "2a", 0.0697, 0, 0.1384], ["Sn", "2a", 0.2699, 0.9173, 0.6532], ["C", "2a", 0.456, 0.9103, 0.9077], ["P", "2a", 0.2979, 0.4151, 0.5666], ["O", "2a", 0.1167, 0.4131, 0.4275], ["O", "2a", 0.1973, 0.9105, 0.8619], ["O", "2a", 0.2496, 0.6009, 0.6561], ["O", "2a", 0.2536, 0.2311, 0.6582], ["O", "2a", 0.3983, 0.4055, 0.1955], ["O", "2a", 0.4142, 0.9175, 0.4668], ["O", "2a", 0.4521, 0.4142, 0.9684]]}}, "values": {"formation_energy_eV_per_atom": -2.012, "energy_above_hull_meV_per_atom": 15, "cohesive_energy_eV_per_atom": 5.19, "band_gap_eV": 4.08, "gap_is_direct": true, "least_direct_gap_eV": 4.08, "density_g_per_cm3": 3.33, "volume_Å3_per_atom": 14.17, "magnetic_order": "none", "formation_energy_with_spin_orbit_eV_per_atom": -2.01, "band_gap_with_spin_orbit_eV": 4.08, "least_direct_gap_with_spin_orbit_eV": 4.08, "dimensions_of_bonding": 3, "is_polar": true, "nearest_neighbours_Å": {"C–O": 1.23, "P–O": 1.53, "Sn–O": 2.01, "K–O": 2.76}, "neighbours": {"K": "8 O at 2.76 to 3.35 Å [4 more O at 3.68 to 3.77 Å]", "Sn": "6 O at 2.01 to 2.10 Å [SnO₆ octahedron, angles 64 to 106°]", "C": "3 O (1 at 1.23 and 2 at 1.33 Å)", "P": "4 O (3 at 1.53 and 1 at 1.55 Å)", "O1": "1 P at 1.53 Å and 1 Sn at 2.01 Å (P–O–Sn 141°)", "O2": "1 C at 1.33 Å, 1 Sn at 2.10 Å (C–O–Sn 91°) and 2 K at 2.87 and 2.97 Å", "O3": "1 P at 1.53 Å, 1 Sn at 2.05 Å (P–O–Sn 141°) and 1 K at 2.82 Å", "O4 and O6": "1 P at 1.53 to 1.55 Å, 1 Sn at 2.03 to 2.04 Å (P–O–Sn 130 to 140°) and 1 K at 3.29 to 3.35 Å", "O5": "1 C at 1.33 Å, 1 Sn at 2.07 Å (C–O–Sn 93°) and 1 K at 3.02 Å", "O7": "1 C at 1.23 Å and 2 K at 2.76 and 2.81 Å"}, "shortest_distances_of_other_pairs_Å": {"K–C": 3.2, "K–P": 3.68, "K–Sn": 3.88}, "lowest_mixture_of_other_formulas": [{"formula": "KSnO(PO4)", "space_group": "Pna2_1", "share_of_atoms": 0.727, "formation_energy_eV_per_atom": -2.276, "structure_is_from": "the Materials Project"}, {"formula": "CO2", "space_group": "Pa-3", "share_of_atoms": 0.273, "formation_energy_eV_per_atom": -1.365, "structure_is_from": "the Materials Project"}], "energy_above_that_mixture_meV_per_atom": 15}, "notes_on_the_results": {"notes": ["Through its 6 O, Sn shares an edge with 1 C, and corners with 4 P. Through its 3 O, C shares an edge with 1 Sn. Through its 4 O, P shares corners with 4 Sn. That count leaves out K.", "The formation energy is relative to bcc K, grey Sn, graphite, black P (measured enthalpies usually start from red P or else from white P, which lies higher) and O₂ molecules.", "No moments survive from a start with parallel spins.", "The band gap is direct, at Γ. The valence bands are as high at the zone-boundary point k = (0, 0.5, 0.5), to within 0.01 eV. Here k is in the reciprocal axes of the conventional cell."]}, "run_times": {"relaxation_and_ground_state": ["The learned potential PET-MAD, first guess at the structure, which DFT may not use (22 atoms): 22 s on 4 vCPUs (Intel Xeon).", "r²SCAN single point, 2 runs (22 atoms): 17 s (24 k-points) and 40 s (30 k-points, spin-polarised) on 4 vCPUs (Intel Xeon).", "r²SCAN single point (22 atoms, 126 k-points): 14 s on 16 vCPUs (Intel Xeon).", "r²SCAN relaxation (22 atoms, 30 k-points, 6 steps): 19 s on 16 vCPUs (Intel Xeon).", "r²SCAN single point with band energies (22 atoms, 30 k-points, bands at 97 k-points): 24 s on 16 vCPUs (Intel Xeon).", "r²SCAN single point with band energies (22 atoms, 30 k-points, bands at 14 k-points): 23 s on 4 vCPUs (Intel Xeon).", "r²SCAN+SOC single point with band energies (22 atoms, 24 k-points, bands at 13 k-points): 13 s on 16 vCPUs (AMD EPYC).", "Together these used 25 vCPU-minutes."]}}